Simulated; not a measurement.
{"formula": "ZrMo2O8", "space_group": "P-31c", "property": "electric field gradients and quadrupole couplings", "method": {"name": "r²SCAN+rVV10", "program": "dft", "known_error": "In our tests on 74 crystals, 83 quadrupole couplings of various elements lay typically 10% from the measured ones, and within 25% four times in five, though small ones can be far off."}, "notes": ["The gradients are for atoms at rest. Vzz is the tensor's principal value of largest size. A coupling is the size of eQVzz/h, for the isotope's tabulated quadrupole moment Q (Stone, IAEA, INDC(NDS)-0833, 2021). A site's number counts its element's sites in the structure's order.", "The remaining notes are on the crystal's structure and ground state.", "A real form can lie above another if it is made at high pressure or temperature. DFT can also misrank two forms, as r²SCAN puts rutile above anatase, and hcp Co above bcc.", "In a wide-gap oxide of Ti, V, Nb, Ta, Mo or W, the gap in r²SCAN+rVV10 is typically 0 to 15% below the measured edge of absorption, by our tests."], "caution": "The crystal's structure or ground state is in some doubt; see the notes after the results.", "values": {"sites": {"Zr1": {"Vzz_1e21_V_per_m2": -0.2, "asymmetry": 0.0, "isotope": "91Zr", "quadrupole_coupling_size_MHz": 0.869, "highest_NQR_line_MHz": 0.261}, "Zr2": {"Vzz_1e21_V_per_m2": 2.57, "asymmetry": 0.0, "isotope": "91Zr", "quadrupole_coupling_size_MHz": 11.0, "highest_NQR_line_MHz": 3.29}, "Mo": {"Vzz_1e21_V_per_m2": 4.45, "asymmetry": 0.6, "isotope": "95Mo", "quadrupole_coupling_size_MHz": 2.37, "highest_NQR_line_MHz": 0.668}, "O1": {"Vzz_1e21_V_per_m2": 3.29, "asymmetry": 0.45, "Vzz_axis": "towards a neighbouring Mo", "isotope": "17O", "quadrupole_coupling_size_MHz": 2.03, "highest_NQR_line_MHz": 0.588}, "O2": {"Vzz_1e21_V_per_m2": -0.58, "asymmetry": 0.66, "Vzz_axis": "at right angles to c", "isotope": "17O", "quadrupole_coupling_size_MHz": 0.357, "highest_NQR_line_MHz": 0.1}, "O3": {"Vzz_1e21_V_per_m2": 3.26, "asymmetry": 0.53, "Vzz_axis": "towards a neighbouring Mo", "isotope": "17O", "quadrupole_coupling_size_MHz": 2.02, "highest_NQR_line_MHz": 0.577}, "O4": {"Vzz_1e21_V_per_m2": 3.41, "asymmetry": 0.43, "Vzz_axis": "towards a neighbouring Mo", "isotope": "17O", "quadrupole_coupling_size_MHz": 2.11, "highest_NQR_line_MHz": 0.612}}}, "structure": {"cell": {"a": 10.121, "c": 11.394}, "sites": [["Zr", "2b", 0, 0, 0], ["Zr", "4f", "1/3", "2/3", 0.03], ["Mo", "12i", 0.0168, 0.343, 0.6534], ["O", "12i", 0.0049, 0.1699, 0.1054], ["O", "12i", 0.052, 0.3647, 0.8007], ["O", "12i", 0.1623, 0.4956, 0.1314], ["O", "12i", 0.1611, 0.5001, 0.5723]], "relaxed_in": "r²SCAN+rVV10", "starting_structure": "a calculated one from the Materials Project"}, "ground_state": {"method": "r²SCAN+rVV10", "program": "dft", "energy_above_hull_meV_per_atom": 29, "magnetic_order": "none"}, "notes_on_the_results": {"notes": ["By Löwdin's projections, O1's p orbital along the axis of Vzz holds 1.54 electrons, and the two across it 1.66 each on average; O3's p orbital along the axis of Vzz holds 1.54 electrons, and the two across it 1.66 each on average; O4's p orbital along the axis of Vzz holds 1.54 electrons, and the two across it 1.66 each on average. These counts move charge from anions to cations, so they compare only between sites with like neighbours, and to about 0.03 electron. In our tests an imbalance of under 0.2 electron followed the gradient poorly.", "The remaining notes are on the crystal's structure and ground state.", "The crystal lies 29 meV per atom above another structure of this formula, a measured one (COD 1540280) in space group C2/c."]}, "run_times": {"this_property": ["r²SCAN+rVV10 single point with electric field gradients (66 atoms, 4×4×4 k-mesh): 25 s on 16 vCPUs (AMD EPYC).", "r²SCAN+rVV10 single point (66 atoms, 4×4×4 k-mesh): 60 s on 16 vCPUs (AMD EPYC).", "Together these used 23 vCPU-minutes."]}}